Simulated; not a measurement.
{"formula": "Ba4Bi2N", "space_group": "I4/mmm", "property": "orbital make-up of the electronic states", "method": {"name": "r²SCAN+rVV10, with Löwdin's projections of the states", "program": "our DFT code", "known_error": "In our tests on 61 crystals, our DFT code and VASP agreed within 0.05 eV on a centre and 1 point on a share nine times in ten, but another choice of orbitals often changes a share by 10 to 60% of itself, and typically moves a centre by 0.1 eV, or by 0.3 for an early metal's d and 0.7 for a metal's p."}, "notes": ["Our DFT code projects the states on free atoms' orbitals, made orthogonal by Löwdin's method, and our own script averages over energy, so counts and shares are approximate.", "A shell's centre is the mean energy of the middle 80% of its filled states, over all its element's atoms, and its marks are the means around their 10% and 90% points. Its count includes its share of the bonds, so a formally empty shell has one too.", "What a shell has below the lowest energy that is counted, as in the 2s bands of N, O and F, is left out, so its count can be short.", "Energies are from the Fermi level, and states are counted down to −12 eV, or −17 for Ba 5p and Bi 6s. A shell may have gaps between its marks, so its centre is a mean and needn't be a level. Weight in a distant band can pull a mark far out, and the centre too.", "Densities of states are of both spins, and are converged to about 5%, except beside narrow peaks and in dips. Those at the Fermi level are averaged over about 0.1 eV, so beside a steep edge they take in its tail.", "The rest of the states lies in shells that aren't named, such as most elements' outer s, or in no orbital, as between the atoms. Most metals' empty p shells aren't projected on, so their neighbours' counts and shares take in part of that weight.", "The empty d shell of Ba is projected on for the shares, and not for the counts.", "The d shell of Ba is wide enough to take in part of the neighbours' states, so its weight at the Fermi level can be too high.", "These states are calculated without spin–orbit coupling, which would split Ba 5p and Bi 6p.", "The remaining notes are on the crystal's structure and ground state.", "r²SCAN+rVV10 can give a metal moments that are too large, or that the real one lacks, and can choose the wrong order."], "caution": "The crystal's structure or ground state is in some doubt; see the notes after the results.", "values": {"filled_shells": {"Ba 5p": {"electrons_per_atom": 6.0, "centre_eV": -13.13, "lower_mark_eV": -13.6, "upper_mark_eV": -12.1}, "Bi 6s": {"electrons_per_atom": 1.8, "centre_eV": -9.25, "lower_mark_eV": -9.6, "upper_mark_eV": -9.2}, "Bi 6p": {"electrons_per_atom": 4.7, "centre_eV": -0.7, "lower_mark_eV": -1.4, "upper_mark_eV": -0.3}, "N 2p": {"electrons_per_atom": 4.5, "centre_eV": -1.46, "lower_mark_eV": -2.3, "upper_mark_eV": -0.6}}, "states_at_the_fermi_level_per_eV_per_atom": 0.45, "mean_states_per_eV_per_atom_in_ranges_from_the_fermi_level": {"−1.5 to 0 eV": 1.25, "−0.3 to 0 eV": 0.73, "0 to 0.3 eV": 0.28, "0 to 1.5 eV": 0.099}, "shares_at_the_fermi_level_percent": {"Bi 6p": 62, "N 2p": 17, "Ba 5d": 16, "the rest": 6}, "states_at_the_fermi_level_per_eV_per_atom_of_its_element": {"Ba 5d": 0.12, "Bi 6s": 0.003, "Bi 6p": 0.96, "N 2p": 0.52}}, "structure": {"cell": {"a": 5.31, "c": 18.532}, "sites": [["Ba", "4c", 0, 0.5, 0], ["Ba", "4e", 0, 0, 0.1676], ["Bi", "4e", 0, 0, 0.3611], ["N", "2a", 0, 0, 0]], "relaxed_in": "r²SCAN+rVV10", "starting_structure": "a calculated one from the Alexandria database"}, "ground_state": {"method": "r²SCAN+rVV10", "program": "our DFT code", "energy_above_hull_meV_per_atom": 86, "magnetic_order": "ferromagnetic", "kind_of_order_is_decided_in_this_method": false}, "notes_on_the_results": {"notes": ["Within 1.5 eV of the Fermi level the density of states, per eV and atom and averaged over about 0.1 eV, is highest (2.09) at −0.45 eV. It stays above half of that from −1.13 to −0.23 eV. Unaveraged, it is under 0.002, as in a gap or a very light band, from about +0.78 to +1.23 eV.", "The remaining notes are on the crystal's structure and ground state.", "The magnetic order is undecided, since the lowest states are too close to rank with confidence."]}, "run_times": {"this_property": ["Our DFT code, r²SCAN+rVV10 single point with density of states, 2 runs (7 atoms, 7×7×7 k-mesh, 13×13×13 k-mesh for the density of states, spin-polarised): 56 to 60 s each on 16 vCPUs (Intel Xeon).", "Of these, the runs added for the analysis of the shells (methods run: r²SCAN+rVV10) used 16 vCPU-minutes.", "Of these, the runs added for the analysis of the Fermi level (methods run: r²SCAN+rVV10) used 15 vCPU-minutes.", "A calculation may also rest on runs that weren't added for it."]}}